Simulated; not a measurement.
{"material": "Pm-3m NbIr₃(110) on Fm-3m NiSi₂(110)", "family": "joints between two conductors", "design": {"substrate": "NiSi2", "film": "NbIr3", "fit": 1}, "method": "One abrupt interface between two stoichiometric slabs in vacuum, at 0 K, with the film strained to the substrate. Indices are on the axes of each space group's standard setting. Each crystal was relaxed beforehand in r²SCAN+rVV10 in VASP. The learned potential PET-MAD ranked its faces and endings, and with D3 chose the arrangement, and but for magnetic metals and some other magnets set the film's thinning and inner displacements and each slab's far face, which DFT holds as they are. r²SCAN+rVV10 in our DFT code (PAW, 480 eV, dipole correction) relaxed up to 6 Å on each side of the interface, and the same atoms of each slab alone, for up to three pairs of endings. The values are those of the pair with the highest work of separation less the cost of its two cuts, which is the potential's less what the bare slabs gain in DFT.", "check_against_measurements": {"summary": "The works were compared with published values for 30 pairs. The 6 pairs of solid elements, whose values rest on estimated surface energies, were 0.27 J/m² off (root mean square), but the 24 of a metal on a carbide, nitride or boride, mostly measured as liquid drops and then raised by 28% (the median by which the solid metals' calculated surface energies exceed their liquids' measured surface tensions), were 1.3 J/m² too high on average, and their differences hardly beat predicting none (1.15 against 1.26 J/m²). The work functions of 41 faces, nearly all of elements, were 0.31 eV off, and 0.11 eV too low on average. Works between other compounds, and the distance, are unchecked. About a fifth of the library was added after this comparison: most of its magnets, ordered alloys and semimetals, every crystal of over 24 atoms, and those with Pr, Nd or a noble gas.", "properties": {"work of separation": {"bar": "missed, with an error in a change of 1.18 J/m², against a bar of 0.45 and 1.44 for predicting no change", "least_change_taken_as_resolved": "1.45 J/m²"}, "contact potential": {"bar": "missed, with an error in a change of 0.41 eV, against a bar of 0.30 and 0.82 for predicting no change", "least_change_taken_as_resolved": "0.45 eV"}}}, "warnings": ["Nothing tests how far the two crystals would react in time, or whether this interface could be grown. Other faces, endings or oxygen contents can give very different values."], "substrate": {"formula": "NiSi2", "space_group": "Fm-3m", "lattice_lengths_A": [5.375, 5.375, 5.375], "face": "(110)", "cells_in_the_ending": 1, "outer_planes_before_relaxing": "NiSi₂, NiSi₂ at 1.9 Å", "on_the_relaxed_bare_face": "each element's outermost atom lies at a depth of 0.0 Å for Si and 0.1 Å for Ni", "bare_work_function_eV": 4.7}, "film": {"formula": "NbIr3", "space_group": "Pm-3m", "lattice_lengths_A": [3.888, 3.888, 3.888], "face": "(110)", "cells_in_the_ending": 1, "outer_planes_before_relaxing": "Ir₂, NbIr at 1.4 Å, Ir₂ at 2.7 Å", "on_the_relaxed_bare_face": "each element's outermost atom lies at a depth of 0.0 Å for Ir and 1.2 Å for Nb", "note": "The lattice lengths are the unstrained crystal's, and the bare levels the strained film's.", "bare_work_function_eV": 4.71}, "fit": "1 cell of NbIr₃(110) on 1 of NiSi₂(110), with [001] along [1-10], in 20.4 Å² and 41 atoms; the film is strained by −2.2% and −2.2% in the plane and +1.4% along its normal", "values": {"work_of_separation_J_per_m2": 4.93, "shortest_distance_across_A": 2.49, "contact_potential_eV": 0.01}, "standard_errors": {}, "definitions": {"work_of_separation_J_per_m2": "The energy to part the interface into two relaxed slabs, with the film still strained.", "shortest_distance_across_A": "The shortest distance between an atom of the substrate and one of the film.", "contact_potential_eV": "The film's work function less the substrate's, on the bare faces that join."}, "search": ["the learned potential PET-MAD, with D3's dispersion, relaxed 32 placings of 2 pairs of endings, and has a work of separation of 5.04 J/m² for this one", "NiSi₂ ends, before relaxing and in one cell of its face, in NiSi₂, NiSi₂ at 1.9 Å", "NbIr₃ ends, before relaxing and in one cell of its face, in Ir₂, NbIr at 1.4 Å, Ir₂ at 2.7 Å"], "other_endings": ["in the same DFT with NbIr₃ ending in NbIr, Ir₂ at 1.4 Å, NbIr at 2.7 Å, which ranks 0.83 J/m² behind: contact potential −0.78 eV and work of separation 4.09 J/m², with a bare work function of 3.92 eV for NbIr₃ and Ir–Si nearest across (its joined cell's furthest atom, of Si, moved 0.87 Å)"], "bonding": "shortest distance across 2.49 Å (Ir–Si, the film's atom first); contacts within 1.17 times their covalent radii and 0.7 Å of both atoms' shortest: Ir–Si 19.6 per nm² at 2.49 Å, Ir–Ni 9.8 per nm² at 2.50 Å, Nb–Si 9.8 per nm² at 3.13 Å", "structure": {"cell_A": [[3.8, 0.0, 0.0], [0.0, 5.375, 0.0], [0.0, 0.0, 40.32]], "symbols": "Ni Si Si Ni Si Si Ni Si Si Ni Si Si Ni Si Si Ni Si Si Ni Si Si Nb Ir Ir Ir Nb Ir Ir Ir Nb Ir Ir Ir Nb Ir Ir Ir Nb Ir Ir Ir", "substrate_atoms": 21, "positions_from_the_learned_potential_A": [[0.0, 0.0, 7.47], [1.9, 1.43, 7.36], [1.9, 3.95, 7.35], [1.9, 2.69, 9.4], [0.0, 4.03, 9.25], [0.0, 1.35, 9.25], [3.8, 0.0, 11.2], [1.9, 1.33, 11.2], [1.9, 4.05, 11.2], [1.9, 2.69, 13.08], [0.0, 4.03, 13.08], [0.0, 1.34, 13.08], [3.8, 5.37, 14.92], [1.9, 1.35, 15.01], [1.9, 4.03, 15.01], [1.9, 2.68, 16.92], [3.8, 4.0, 16.81], [3.8, 1.37, 16.82], [3.8, 5.37, 18.49], [1.9, 1.41, 19.0], [1.9, 3.96, 19.0], [1.9, 2.69, 32.97], [1.9, 5.37, 32.93], [3.8, 1.35, 31.73], [3.8, 4.02, 31.74], [1.9, 0.0, 30.28], [1.9, 2.69, 30.32], [3.8, 4.03, 28.89], [3.8, 1.35, 28.89], [1.9, 2.69, 27.5], [1.9, 0.0, 27.5], [3.8, 1.35, 26.11], [3.8, 4.03, 26.11], [1.9, 0.0, 24.68], [1.9, 2.69, 24.72], [3.8, 4.03, 23.34], [3.8, 1.35, 23.34], [1.9, 2.69, 21.87], [1.9, 0.0, 21.98], [3.8, 1.33, 20.59], [3.8, 4.05, 20.6]], "relaxed_positions_A": [[0.0, 0.0, 7.47], [1.9, 1.43, 7.36], [1.9, 3.95, 7.35], [1.9, 2.69, 9.4], [0.0, 4.03, 9.25], [0.0, 1.35, 9.25], [3.8, 0.0, 11.2], [1.9, 1.33, 11.2], [1.9, 4.05, 11.2], [1.9, 2.69, 13.08], [0.0, 4.03, 13.08], [0.0, 1.34, 13.08], [3.8, 5.37, 14.91], [1.9, 1.35, 15.02], [1.9, 4.03, 15.02], [1.9, 2.69, 16.94], [3.8, 4.01, 16.83], [3.8, 1.36, 16.83], [3.8, 5.37, 18.52], [1.9, 1.4, 19.05], [1.9, 3.98, 19.05], [1.9, 2.69, 33.03], [1.9, 5.37, 33.0], [3.8, 1.35, 31.8], [3.8, 4.02, 31.8], [1.9, 0.0, 30.34], [1.9, 2.69, 30.38], [3.8, 4.03, 28.95], [3.8, 1.35, 28.96], [1.9, 2.69, 27.57], [1.9, 0.0, 27.57], [3.8, 1.34, 26.17], [3.8, 4.03, 26.18], [1.9, 0.0, 24.72], [1.9, 2.69, 24.79], [3.8, 4.02, 23.41], [3.8, 1.35, 23.41], [1.9, 2.69, 21.89], [1.9, 0.0, 22.06], [3.8, 1.31, 20.65], [3.8, 4.06, 20.65]], "largest_force_eV_per_A": 0.021}, "run_times": ["structure search with the learned potential PET-MAD and D3 (41 atoms): 130 s on 16 vCPUs (Intel Xeon).", "r²SCAN+rVV10 relaxation of a slab in our DFT code, 5 runs (20 to 41 atoms): 22 to 77 s each on 16 vCPUs (AMD EPYC).", "r²SCAN+rVV10 single point of a slab in our DFT code, 5 runs (20 to 41 atoms): 22 to 61 s each on 16 vCPUs (AMD EPYC)."]}